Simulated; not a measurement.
{"formula": "BiCuGe2O6", "space_group": "C2/c", "property": "electric field gradients and quadrupole couplings", "method": {"name": "r²SCAN", "program": "dft", "known_error": "In our tests on 74 crystals, 83 quadrupole couplings of various elements lay typically 10% from the measured ones, and within 25% four times in five, though small ones can be far off."}, "notes": ["The gradients are for atoms at rest. Vzz is the tensor's principal value of largest size. A coupling is the size of eQVzz/h, for the isotope's tabulated quadrupole moment Q (Stone, IAEA, INDC(NDS)-0833, 2021, and for Bi arXiv:2503.19488). A site's number counts its element's sites in the structure's order. The gradients are calculated with harder PAW data than usual, which can change the gradients at elements other than Bi by about a tenth.", "Spin–orbit coupling is left out, which can move the gradients at and beside Bi. In our tests it moved some heavy elements' by next to nothing, and Bi's in Bi₂Se₃ by over half.", "The remaining notes are on the crystal's structure and ground state.", "r²SCAN binds monovalent Cu in oxides too weakly against divalent Cu and the metal, by about 0.1 eV for each Cu atom in our test against measurement. So it makes Cu₂O unstable against CuO and Cu, though the real one is stable.", "r²SCAN puts Cu's and Ag's filled d levels too high, so such a compound's gap is typically 0.8 to 1.5 eV too narrow, and can close.", "With spin–orbit coupling a gap in r²SCAN is usually too narrow, so it needn't be nearer the real one than the gap without."], "structure": {"cell": {"a": 10.411, "b": 10.05, "c": 5.644, "beta": 110.71}, "sites": [["Bi", "4e", 0, 0.1213, 0.25], ["Cu", "4e", 0, 0.7239, 0.25], ["Ge", "8f", 0.1924, 0.4272, 0.2037], ["O", "8f", 0.1263, 0.2724, 0.0824], ["O", "8f", 0.1278, 0.0557, 0.6659], ["O", "8f", 0.1343, 0.4517, 0.4614]], "relaxed_in": "r²SCAN", "starting_structure": "a calculated one from the Alexandria database"}, "values": {"sites": {"Bi": {"Vzz_1e21_V_per_m2": 9.14, "asymmetry": 0.58, "Vzz_axis": "at 89° to its shortest bond (to O)", "isotope": "209Bi", "quadrupole_coupling_size_MHz": 93.3, "highest_NQR_line_MHz": 15.1}, "Cu": {"Vzz_1e21_V_per_m2": -9.26, "asymmetry": 0.17, "isotope": "63Cu", "quadrupole_coupling_size_MHz": 49.3, "highest_NQR_line_MHz": 24.8}, "Ge": {"Vzz_1e21_V_per_m2": -6.39, "asymmetry": 0.76, "isotope": "73Ge", "quadrupole_coupling_size_MHz": 30.3, "highest_NQR_line_MHz": 4.8}, "O1": {"Vzz_1e21_V_per_m2": 9.06, "asymmetry": 0.78, "isotope": "17O", "quadrupole_coupling_size_MHz": 5.61, "highest_NQR_line_MHz": 1.54}, "O2": {"Vzz_1e21_V_per_m2": 8.69, "asymmetry": 0.76, "isotope": "17O", "quadrupole_coupling_size_MHz": 5.38, "highest_NQR_line_MHz": 1.48}, "O3": {"Vzz_1e21_V_per_m2": 11.5, "asymmetry": 0.61, "isotope": "17O", "quadrupole_coupling_size_MHz": 7.13, "highest_NQR_line_MHz": 2.01}}}, "ground_state": {"method": "r²SCAN", "program": "dft", "energy_above_hull_meV_per_atom": 105, "magnetic_order": "none"}, "notes_on_the_results": {"notes": ["By Löwdin's projections, Bi's p orbital along the axis of Vzz holds 0.48 electrons, and the two across it 0.51 each on average. These counts move charge from anions to cations, so they compare only between sites with like neighbours, and to about 0.03 electron. In our tests an imbalance of under 0.2 electron followed the gradient poorly."]}, "run_times": {"this_property": ["r²SCAN single point with electric field gradients (20 atoms, 144 k-points, 800 eV cutoff): 32 s on 16 vCPUs (AMD EPYC).", "r²SCAN single point (20 atoms, 144 k-points): 13 s on 16 vCPUs (AMD EPYC).", "Together these used 12 vCPU-minutes."]}}